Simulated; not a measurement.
{"series": "The cleavage of A7 crystals on (1 1 -2 0)", "what_changes": "the crystal", "about": "These values are gathered from the members' own records, and the series may have further members that aren't given here. A pair of members is compared in the methods that have both. The methods disagree on it if two put it in opposite orders, each by more than any stated margin, and it's otherwise too close to tell if one is within that margin. Signs are counted likewise. A percentage is null where the mean size is within the margin. Agreement between methods doesn't show that they're right.", "quantities": [{"quantity": "the lowest relaxed work of separation, in J/m²"}, {"quantity": "the rigid work of separation, in J/m²"}, {"quantity": "the peak of the rigid traction, in GPa", "methods_and_checks": ["The work of separation is the energy to part the crystal at a cut, per unit area, and so is the sum of the two new faces' energies. The rigid one moves the two sides apart with no atom relaxed, and the traction is its slope with the opening. r²SCAN relaxed a member in VASP 6.6.1 (a patched build), and any other functional is a single point on its structures, strained to its own lattice but for HSE06 and r²SCAN+rVV10. The main method missed its check against published measurements, most of them taken from abstracts or at second hand: Griffith's toughness was off by 64% (1.3 MPa√m) at the median of 12 measured planes of metallic crystals, and too low in 9, as plastic flow adds to the real one, and the order was right in 60% of the pairs whose measurements differ by over 30%. The plane of lowest toughness was one that is seen to cleave most readily in 36 of 47 crystals."], "agreement": {"margin": 0.3, "all methods": {"on_each_pair's_order": {"agree": 1, "disagree": 0}}, "PBEsol against r2SCAN": {"on_each_pair's_order": {"agree": 1, "disagree": 0}, "mean_difference": 0.31, "mean_absolute_difference_as_percent_of_the_mean_size": 3.7}, "RPBE against r2SCAN": {"on_each_pair's_order": {"agree": 1, "disagree": 0}, "mean_difference": -1.63, "mean_absolute_difference_as_percent_of_the_mean_size": 19.3}, "r2SCAN+rVV10 against r2SCAN": {"on_each_pair's_order": {"agree": 1, "disagree": 0}, "mean_difference": 0.685, "mean_absolute_difference_as_percent_of_the_mean_size": 8.1}}}, {"quantity": "Griffith's toughness at its least, in MPa√m", "methods_and_checks": ["The work of separation is the energy to part the crystal at a cut, per unit area, and so is the sum of the two new faces' energies. The rigid one moves the two sides apart with no atom relaxed, and the traction is its slope with the opening. r²SCAN relaxed a member in VASP 6.6.1 (a patched build), and any other functional is a single point on its structures, strained to its own lattice but for HSE06 and r²SCAN+rVV10. The main method missed its check against published measurements, most of them taken from abstracts or at second hand: Griffith's toughness was off by 64% (1.3 MPa√m) at the median of 12 measured planes of metallic crystals, and too low in 9, as plastic flow adds to the real one, and the order was right in 60% of the pairs whose measurements differ by over 30%. The plane of lowest toughness was one that is seen to cleave most readily in 36 of 47 crystals."]}]}